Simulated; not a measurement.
{"formula": "RuSe2", "space_group": "Pa-3", "property": "the paramagnet's gap, local moments and mass enhancement, from its d electrons' repulsion", "method": {"name": "DFT+DMFT, starting from the crystal as relaxed in r²SCAN", "program": "w2dynamics 1.1.5; Quantum ESPRESSO 7.5; TRIQS 4.0.2", "settings": {"double_counting": "fixed", "kelvin": 600, "anion_u": true}, "run_in": "r²SCAN+DMFT at 600 K with a fixed double counting", "by_quantity": ["band gap: r²SCAN+DMFT at 600 K with a fixed double counting, paramagnetic"], "in_general": "Dynamical mean-field theory solves open d shells' density–density repulsion by quantum Monte Carlo, without magnetic order, spin–orbit coupling or correlations between atoms. It starts from DFT, with a fixed U lowering anions' p levels. U is from linear response (±0.5 eV), and J 70% of the atom's. Gaps are mostly within 1 eV of measurement (Fe₂O₃'s is nearly doubled), γ within about threefold. Some Mott insulators stay metallic. Its bands are r²SCAN's, or PBEsol's if that loop fails, lets a d count run away or loses a high spin. In our tests its gaps on r²SCAN's and PBEsol's bands differed by up to about 0.8 eV, either way. On r²SCAN's its γ was lower in 9 of 10 metals, typically by 15%, and so further below measurement in 8. On r²SCAN's bands over a third of the high-spin oxides of Mn, Fe and Co didn't settle, and so got no values. On PBEsol's, the fluoride MnF₂'s gap is 2 to 4 eV too narrow. Quantum ESPRESSO gives the bands and U. TRIQS gives the orbitals and lattice sums, and w2dynamics the Monte Carlo, which TRIQS repeats. Our own scripts run the loop, fit the self-energy, and derive gaps, masses and γ.", "caveats": ["A broad band may give none, though it holds many states. The gap is found from a self-energy that is continued from imaginary frequencies, so gaps that differ by under about 0.4 eV may differ only by noise.", "Hund's coupling, the double counting and the use of a U on anions were chosen here to suit measured gaps, masses and heat capacities, perhaps including this crystal's."]}, "notes": ["DFT+DMFT of the paramagnet at 600 K, by w2dynamics and TRIQS on Quantum ESPRESSO's r²SCAN bands without spin (with a GGA's pseudopotentials). The p levels are lowered by a fixed U, from linear response in other compounds: 3 eV on Se. The d shells have U from linear response in PBEsol and J at 70% of the free atom's: 4.6 and 0.62 eV for Ru. The double counting is fixed at the bands' own d counts, which holds the shells near those, in place of the density's feedback."], "structure": {"cell": {"a": 5.971}, "sites": [["Ru", "4a", 0, 0, 0], ["Se", "8c", 0.3803, 0.3803, 0.3803]], "relaxed_in": "r²SCAN", "starting_structure": "a measured one from the Crystallography Open Database"}, "values": {"paramagnet's_state_by_DMFT_(insulator_semimetal_bad_metal_damped_metal_or_Fermi_liquid)": "insulator", "paramagnet's_gap_by_DMFT_in_eV": 0.9, "magnetic_ions'_share_of_the_states_at_the_poorer_edge_of_the_gap_by_DMFT_taken_as_0_if_there_is_no_gap_or_a_wide_band_sets_it_in_%": 0, "mass_enhancement_by_DMFT": null, "electronic_heat_capacity_coefficient_γ_by_DMFT_per_formula_unit_in_mJ/(mol_K²)": null, "paramagnet's_largest_lasting_local_moment_along_one_axis_by_DMFT_in_μB": 0.0, "largest_instantaneous_local_moment_along_one_axis_by_DMFT_in_μB": 1.28}, "notes_on_the_results": {"notes": ["The paramagnet is an insulator, with a gap of 0.9 eV, where the bands have a gap of 0.6 eV. A wide band with few states sets that gap. The main bodies of states begin 1.6 eV apart, and are 80% Ru d on the filled side and 45% Ru d on the empty one.", "Ru's d shell holds 7.30 electrons with its share of the bonds (7.27 in the bands), and that number fluctuates by ±0.90. Electrons in each orbital, lowest level first: t₂g 1.82 × 2; t₂g 1.89; eg 0.88 × 2.", "Ru's moment is 1.28 μB at any instant, as a root mean square along one axis, and 0.04 μB of that lasts rather than being screened. Its d states peak at about −0.9 and +1.9 eV from the middle of the gap. Peaks that lie over 1 eV away are rough, and may merge. A broad band may give none, though it holds many states. The gap is found from a self-energy that is continued from imaginary frequencies, so gaps that differ by under about 0.4 eV may differ only by noise."]}, "run_times": {"this_calculation": ["Quantum ESPRESSO, DFPT@PBEsol linear-response Hubbard U with its ground state (12 atoms, 1 perturbed atom, coarse k- and q-meshes): 3.0 min on 16 vCPUs (Intel Xeon)."]}}